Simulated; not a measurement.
{"formula": "Gd2MoO6", "space_group": "I4_1/acd", "property": "orbital make-up of the electronic states", "method": {"name": "r²SCAN, with Löwdin's projections of the states", "program": "our DFT code", "known_error": "In our tests on 61 crystals, our DFT code and VASP agreed within 0.05 eV on a centre and 1 point on a share nine times in ten, but another choice of orbitals often changes a share by 10 to 60% of itself, and typically moves a centre by 0.1 eV, or by 0.3 for an early metal's d and 0.7 for a metal's p."}, "notes": ["Our DFT code projects the states on free atoms' orbitals, made orthogonal by Löwdin's method, and our own script averages over energy, so counts and shares are approximate.", "A shell's centre is the mean energy of the middle 80% of its filled states, over all its element's atoms, and its marks are the means around their 10% and 90% points. Its count includes its share of the bonds, so a formally empty shell has one too.", "What a shell has below the lowest energy that is counted, as in the 2s bands of N, O and F, is left out, so its count can be short.", "r²SCAN puts Gd's filled 4f states about 3 eV too high, and its empty ones too low.", "Energies are from the valence-band top, and states are counted down to −12 eV. A shell may have gaps between its marks, so its centre is a mean and needn't be a level. Weight in a distant band can pull a mark far out, and the centre too.", "The shares of the highest filled and the lowest empty state are means over any states that are degenerate with them. Those within 0.3 eV can differ, since a flatter band nearby can outweigh that state.", "The rest of the states lies in shells that aren't named, such as most elements' outer s, or in no orbital, as between the atoms. Most metals' empty p shells aren't projected on, so their neighbours' counts and shares take in part of that weight.", "The d shell of Gd is wide enough to take in part of the neighbours' states, so its weight in the filled states can be too high.", "These states are calculated without spin–orbit coupling, which would split Gd 4f.", "The remaining notes are on the crystal's structure and ground state.", "The gap in r²SCAN is typically 20 to 30% too narrow, by our tests.", "r²SCAN can choose the wrong magnetic order, or give one to a crystal that really has none."], "structure": {"origin_choice": 2, "cell": {"a": 5.548, "c": 31.24}, "sites": [["Gd", "16d", 0, 0.25, 0.0373], ["Mo", "8a", 0, 0.25, 0.375], ["O", "16e", 0.2427, 0, 0.25], ["O", "32g", 0.1722, 0.0741, 0.8382]], "relaxed_in": "r²SCAN", "starting_structure": "a guess, made by putting other elements into another crystal's structure, and relaxing or resizing it with learned potentials"}, "values": {"filled_shells": {"Gd 5d": {"electrons_per_atom": 1.1, "centre_eV": -2.39, "lower_mark_eV": -4.7, "upper_mark_eV": -0.8}, "Gd 4f": {"electrons_per_atom": 7.1, "centre_eV": -2.12, "lower_mark_eV": -2.5, "upper_mark_eV": -1.4}, "Mo 4d": {"electrons_per_atom": 3.4, "centre_eV": -4.82, "lower_mark_eV": -5.6, "upper_mark_eV": -3.1}, "O 2p": {"electrons_per_atom": 4.8, "centre_eV": -2.46, "lower_mark_eV": -5.0, "upper_mark_eV": -0.6}}, "shares_within_0.3_eV_of_the_valence_band_top_percent": {"O 2p": 83, "Gd 4f": 9, "Gd 5d": 5, "the rest": 3}, "shares_within_0.3_eV_of_the_conduction_band_bottom_percent": {"Mo 4d": 58, "O 2p": 32, "Gd 5d": 5, "Gd 4f": 1, "the rest": 5}, "shares_of_the_highest_filled_state_percent": {"O 2p": 86, "Gd 4f": 7, "Gd 5d": 4, "the rest": 2}, "shares_of_the_lowest_empty_state_percent": {"Mo 4d": 56, "O 2p": 28, "Gd 5d": 8, "Gd 4f": 2, "the rest": 7}}, "ground_state": {"method": "r²SCAN", "program": "our DFT code", "energy_above_hull_meV_per_atom": 9, "magnetic_order": "antiferromagnetic"}, "notes_on_the_results": {"notes": ["The remaining notes are on the crystal's structure and ground state.", "The crystal lies 9 meV per atom above another structure of this formula, one from the Materials Project in space group C2/c."]}, "run_times": {"this_property": ["Our DFT code, r²SCAN single point with density of states (36 atoms, 5×5×5 k-mesh, 10×10×10 k-mesh for the density of states, spin-polarised): 6.6 min on 16 vCPUs (AMD EPYC)."]}}